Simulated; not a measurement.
{"formula": "Ag8Si", "space_group": "I4/mmm", "property": "orbital make-up of the electronic states", "method": {"name": "r²SCAN, with Löwdin's projections of the states", "program": "our DFT code", "known_error": "In our tests on 61 crystals, our DFT code and VASP agreed within 0.05 eV on a centre and 1 point on a share nine times in ten, but another choice of orbitals often changes a share by 10 to 60% of itself, and typically moves a centre by 0.1 eV, or by 0.3 for an early metal's d and 0.7 for a metal's p."}, "notes": ["Our DFT code projects the states on free atoms' orbitals, made orthogonal by Löwdin's method, and our own script averages over energy, so counts and shares are approximate.", "A shell's centre is the mean energy of the middle 80% of its filled states, over all its element's atoms, and its marks are the means around their 10% and 90% points. Its count includes its share of the bonds, so a formally empty shell has one too.", "Energies are from the Fermi level, and states are counted down to −12 eV, or −17 for Si 3p. A shell may have gaps between its marks, so its centre is a mean and needn't be a level. Weight in a distant band can pull a mark far out, and the centre too.", "Densities of states are of both spins, and are converged to about 5%, except beside narrow peaks and in dips. Those at the Fermi level are averaged over about 0.1 eV, so beside a steep edge they take in its tail."], "caution": "Some of these results are doubtful; see the notes after them.", "values": {"filled_shells": {"Ag 4d": {"electrons_per_atom": 9.9, "centre_eV": -4.88, "lower_mark_eV": -6.3, "upper_mark_eV": -3.5}, "Si 3p": {"electrons_per_atom": 3.2, "centre_eV": -3.41, "lower_mark_eV": -6.6, "upper_mark_eV": -0.5}}, "states_at_the_fermi_level_per_eV_per_atom": 0.27, "mean_states_per_eV_per_atom_in_ranges_from_the_fermi_level": {"−1.5 to 0 eV": 0.28, "−0.3 to 0 eV": 0.28, "0 to 0.3 eV": 0.27, "0 to 1.5 eV": 0.27}, "shares_at_the_fermi_level_percent": {"Si 3p": 29, "Ag 4d": 15, "the rest": 56}, "states_at_the_fermi_level_per_eV_per_atom_of_its_element": {"Ag 4d": 0.045, "Si 3p": 0.68}}, "structure": {"cell": {"a": 8.648, "c": 4.088}, "sites": [["Ag", "8h", 0.336, 0.336, 0], ["Ag", "8i", 0.331, 0, 0], ["Si", "2a", 0, 0, 0]], "relaxed_in": "r²SCAN", "starting_structure": "a calculated one from the Alexandria database"}, "ground_state": {"method": "r²SCAN", "program": "our DFT code", "energy_above_hull_meV_per_atom": 99, "magnetic_order": "none"}, "notes_on_the_results": {"notes": ["Within 1.5 eV of the Fermi level the density of states, per eV and atom and averaged over about 0.1 eV, is highest (0.33) at −1.00 eV. Within 1.5 eV of the Fermi level it is lowest (0.21) at −1.25 eV.", "The rest of the states lies in shells that aren't named, such as most elements' outer s, or in no orbital, as between the atoms. At the Fermi level it is so large that the named shells are a poor description. Most metals' empty p shells aren't projected on, so their neighbours' counts and shares take in part of that weight."]}, "run_times": {"this_property": ["Our DFT code, r²SCAN single point with density of states (9 atoms, 10×10×10 k-mesh, 18×18×18 k-mesh for the density of states): 21 s on 16 vCPUs (AMD EPYC)."]}}